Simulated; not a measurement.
{"formula": "NiZnGe", "space_group": "P4/nmm", "property": "orbital make-up of the electronic states", "method": {"name": "r²SCAN, with Löwdin's projections of the states", "program": "our DFT code", "known_error": "In our tests on 61 crystals, our DFT code and VASP agreed within 0.05 eV on a centre and 1 point on a share nine times in ten, but another choice of orbitals often changes a share by 10 to 60% of itself, and typically moves a centre by 0.1 eV, or by 0.3 for an early metal's d and 0.7 for a metal's p."}, "notes": ["Our DFT code projects the states on free atoms' orbitals, made orthogonal by Löwdin's method, and our own script averages over energy, so counts and shares are approximate.", "A shell's centre is the mean energy of the middle 80% of its filled states, over all its element's atoms, and its marks are the means around their 10% and 90% points. Its count includes its share of the bonds, so a formally empty shell has one too.", "In our tests against measurement (in arXiv:1505.05245 and arXiv:2007.11150), r²SCAN put the d states of Zn and Cd 1.6 to 3.2 eV too high.", "Energies are from the Fermi level, and states are counted down to −12 eV, or −17 for Zn 3d, Ge 4s and Ge 4p. A shell may have gaps between its marks, so its centre is a mean and needn't be a level. Weight in a distant band can pull a mark far out, and the centre too.", "Densities of states are of both spins, and are converged to about 5%, except beside narrow peaks and in dips. Those at the Fermi level are averaged over about 0.1 eV, so beside a steep edge they take in its tail.", "The rest of the states lies in shells that aren't named, such as most elements' outer s, or in no orbital, as between the atoms. Most metals' empty p shells aren't projected on, so their neighbours' counts and shares take in part of that weight."], "caution": "The crystal's structure or ground state is in some doubt; see the notes after the results.", "structure": {"origin_choice": 2, "cell": {"a": 3.869, "c": 5.631}, "sites": [["Ni", "2a", 0.75, 0.25, 0], ["Zn", "2c", 0.25, 0.25, 0.2937], ["Ge", "2c", 0.25, 0.25, 0.7362]], "relaxed_in": "r²SCAN", "starting_structure": "a calculated one from the Alexandria database"}, "values": {"filled_shells": {"Ni 3d": {"electrons_per_atom": 8.9, "centre_eV": -2.19, "lower_mark_eV": -3.9, "upper_mark_eV": -0.9}, "Zn 3d": {"electrons_per_atom": 10.0, "centre_eV": -7.51, "lower_mark_eV": -7.7, "upper_mark_eV": -7.0}, "Ge 4s": {"electrons_per_atom": 1.7, "centre_eV": -8.99, "lower_mark_eV": -11.1, "upper_mark_eV": -3.5}, "Ge 4p": {"electrons_per_atom": 3.4, "centre_eV": -3.67, "lower_mark_eV": -7.3, "upper_mark_eV": -0.7}}, "states_at_the_fermi_level_per_eV_per_atom": 0.5, "mean_states_per_eV_per_atom_in_ranges_from_the_fermi_level": {"−1.5 to 0 eV": 0.56, "−0.3 to 0 eV": 0.63, "0 to 0.3 eV": 0.44, "0 to 1.5 eV": 0.3}, "shares_at_the_fermi_level_percent": {"Ni 3d": 47, "Ge 4p": 35, "Ge 4s": 3, "Zn 3d": 1, "the rest": 13}, "states_at_the_fermi_level_per_eV_per_atom_of_its_element": {"Ni 3d": 0.71, "Zn 3d": 0.015, "Ge 4s": 0.043, "Ge 4p": 0.53}}, "ground_state": {"method": "r²SCAN", "program": "our DFT code", "energy_above_hull_meV_per_atom": 48, "magnetic_order": "none"}, "notes_on_the_results": {"notes": ["Within 1.5 eV of the Fermi level the density of states, per eV and atom and averaged over about 0.1 eV, is highest (1.58) at the lower end of that range. Within 1.5 eV of the Fermi level it is lowest (0.23) at the upper end of that range.", "The remaining notes are on the crystal's structure and ground state.", "Another structure of this formula, one built by analogy with a form of MgNiGe, in space group Pnma, lies 29 meV per atom below the crystal."]}, "run_times": {"this_property": ["Our DFT code, r²SCAN single point with density of states (6 atoms, 567 k-points, 3,468-point k-mesh for the density of states): 21 s on 4 vCPUs (AMD EPYC)."]}}